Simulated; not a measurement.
{"series": "Ions by the loss of OH from SiClₙ(OH)2, in the gas", "what_changes": "the number of Cl ligands, n", "about": "These values are gathered from the members' own records, and the series may have further members that aren't given here. A pair of members is compared in the methods that have both. The methods disagree on it if two put it in opposite orders, each by more than any stated margin, and it's otherwise too close to tell if one is within that margin. Signs are counted likewise. A percentage is null where the mean size is within the margin. Agreement between methods doesn't show that they're right.", "quantities": [{"quantity": "the threshold at 0 K of dissociative attachment, with the electron on what is lost, in eV", "methods_and_checks": ["A threshold is the least energy that an electron has to bring for the parts at rest, with no barrier or resonance calculated, and a negative one means that the step gives out energy. Single points in PySCF, in a triple-zeta basis with diffuse functions (quadruple zeta for CCSD(T)), on ωB97X-D3(BJ) structures, with a shared spin–orbit shift and, unless the value is vertical, zero-point energy. A member may never have been made. Each ion has the lowest form that any start reached. Other isomers weren't searched for, and may lie lower. Thresholds of attachment aren't checked against measurements."], "members": [{"member": "e⁻ + Si(OH)2 → Si(OH) + OH⁻", "ωB97M-V": 3.71, "PBE0-D3(BJ)": 3.6, "r²SCAN-D4": 3.6, "B2GP-PLYP-D3(BJ)": 3.58, "CCSD(T)": 3.6}, {"member": "e⁻ + SiCl(OH)2 → SiCl(OH) + OH⁻", "ωB97M-V": 1.55, "PBE0-D3(BJ)": 1.89, "r²SCAN-D4": 2.03, "B2GP-PLYP-D3(BJ)": 1.71, "CCSD(T)": 1.65}, {"member": "e⁻ + SiCl2(OH)2 → SiCl2(OH) + OH⁻", "ωB97M-V": 3.98, "PBE0-D3(BJ)": 3.84, "r²SCAN-D4": 3.79, "B2GP-PLYP-D3(BJ)": 3.86, "CCSD(T)": 3.93}], "agreement": {"margin": 0.05, "all methods": {"on_each_member's_sign": {"agree": 3, "disagree": 0}, "on_each_pair's_order": {"agree": 3, "disagree": 0}}, "PBE0-D3(BJ) against ωB97M-V": {"on_each_member's_sign": {"agree": 3, "disagree": 0}, "on_each_pair's_order": {"agree": 3, "disagree": 0}, "mean_difference": 0.03, "mean_absolute_difference_as_percent_of_the_mean_size": 6.4, "mean_absolute_difference_in_changes_between_members_as_percent_of_their_mean_size": 19.8}, "r²SCAN-D4 against ωB97M-V": {"on_each_member's_sign": {"agree": 3, "disagree": 0}, "on_each_pair's_order": {"agree": 3, "disagree": 0}, "mean_difference": 0.06, "mean_absolute_difference_as_percent_of_the_mean_size": 8.4, "mean_absolute_difference_in_changes_between_members_as_percent_of_their_mean_size": 27.6}, "B2GP-PLYP-D3(BJ) against ωB97M-V": {"on_each_member's_sign": {"agree": 3, "disagree": 0}, "on_each_pair's_order": {"agree": 3, "disagree": 0}, "mean_difference": -0.03, "mean_absolute_difference_as_percent_of_the_mean_size": 4.4, "mean_absolute_difference_in_changes_between_members_as_percent_of_their_mean_size": 11.9}, "CCSD(T) against ωB97M-V": {"on_each_member's_sign": {"agree": 3, "disagree": 0}, "on_each_pair's_order": {"agree": 3, "disagree": 0}, "mean_difference": -0.02, "mean_absolute_difference_as_percent_of_the_mean_size": 2.8, "mean_absolute_difference_in_changes_between_members_as_percent_of_their_mean_size": 8.6}}}, {"quantity": "the threshold at 0 K of dissociative ionisation, in eV", "methods_and_checks": ["A threshold is the least energy that an electron has to bring for the parts at rest, with no barrier or resonance calculated, and a negative one means that the step gives out energy. Single points in PySCF, in a triple-zeta basis with diffuse functions (quadruple zeta for CCSD(T)), on ωB97X-D3(BJ) structures, with a shared spin–orbit shift and, unless the value is vertical, zero-point energy. A member may never have been made. Each ion has the lowest form that any start reached. Other isomers weren't searched for, and may lie lower. The check that follows covers only the members that are marked as within it. On 16 measured thresholds of dissociative ionisation (of halomethanes, three hydrides and three carbonyls), ωB97M-V is off by a mean of 0.25 eV (2.1%), which passes the limit of 3% that was set beforehand, as do its trends."], "members": [{"member": "e⁻ + Si(OH)2 → Si(OH)⁺ + OH + 2 e⁻", "ωB97M-V": 11.84, "PBE0-D3(BJ)": 11.95, "r²SCAN-D4": 12.02, "B2GP-PLYP-D3(BJ)": 11.9, "CCSD(T)": 12.0}, {"member": "e⁻ + SiCl(OH)2 → SiCl(OH)⁺ + OH + 2 e⁻", "ωB97M-V": 12.7, "PBE0-D3(BJ)": 12.74, "r²SCAN-D4": 12.77, "B2GP-PLYP-D3(BJ)": 12.76, "CCSD(T)": 12.87}, {"member": "e⁻ + SiCl2(OH)2 → SiCl2(OH)⁺ + OH + 2 e⁻", "ωB97M-V": 13.08, "PBE0-D3(BJ)": 13.02, "r²SCAN-D4": 13.04, "B2GP-PLYP-D3(BJ)": 13.07, "CCSD(T)": 13.19}], "agreement": {"margin": 0.05, "all methods": {"on_each_member's_sign": {"agree": 3, "disagree": 0}, "on_each_pair's_order": {"agree": 3, "disagree": 0}}, "PBE0-D3(BJ) against ωB97M-V": {"on_each_member's_sign": {"agree": 3, "disagree": 0}, "on_each_pair's_order": {"agree": 3, "disagree": 0}, "mean_difference": 0.03, "mean_absolute_difference_as_percent_of_the_mean_size": 0.6, "mean_absolute_difference_in_changes_between_members_as_percent_of_their_mean_size": 13.7}, "r²SCAN-D4 against ωB97M-V": {"on_each_member's_sign": {"agree": 3, "disagree": 0}, "on_each_pair's_order": {"agree": 3, "disagree": 0}, "mean_difference": 0.07, "mean_absolute_difference_as_percent_of_the_mean_size": 0.8, "mean_absolute_difference_in_changes_between_members_as_percent_of_their_mean_size": 17.7}, "B2GP-PLYP-D3(BJ) against ωB97M-V": {"on_each_member's_sign": {"agree": 3, "disagree": 0}, "on_each_pair's_order": {"agree": 3, "disagree": 0}, "mean_difference": 0.0367, "mean_absolute_difference_as_percent_of_the_mean_size": 0.3, "mean_absolute_difference_in_changes_between_members_as_percent_of_their_mean_size": 5.6}, "CCSD(T) against ωB97M-V": {"on_each_member's_sign": {"agree": 3, "disagree": 0}, "on_each_pair's_order": {"agree": 3, "disagree": 0}, "mean_difference": 0.147, "mean_absolute_difference_as_percent_of_the_mean_size": 1.2, "mean_absolute_difference_in_changes_between_members_as_percent_of_their_mean_size": 4.8}}}, {"quantity": "the threshold at 0 K of dissociative attachment, with the electron on what remains, in eV", "methods_and_checks": ["A threshold is the least energy that an electron has to bring for the parts at rest, with no barrier or resonance calculated, and a negative one means that the step gives out energy. Single points in PySCF, in a triple-zeta basis with diffuse functions (quadruple zeta for CCSD(T)), on ωB97X-D3(BJ) structures, with a shared spin–orbit shift and, unless the value is vertical, zero-point energy. A member may never have been made. Each ion has the lowest form that any start reached. Other isomers weren't searched for, and may lie lower. Thresholds of attachment aren't checked against measurements."], "members": [{"member": "e⁻ + Si(OH)2 → Si(OH)⁻ + OH", "ωB97M-V": 5.1, "PBE0-D3(BJ)": 4.67, "r²SCAN-D4": 4.63, "B2GP-PLYP-D3(BJ)": 4.98, "CCSD(T)": 4.96}, {"member": "e⁻ + SiCl(OH)2 → SiCl(OH)⁻ + OH", "ωB97M-V": 2.93, "PBE0-D3(BJ)": 2.93, "r²SCAN-D4": 3.05, "B2GP-PLYP-D3(BJ)": 3.05, "CCSD(T)": 3.02}, {"member": "e⁻ + SiCl2(OH)2 → SiCl2(OH)⁻ + OH", "ωB97M-V": 3.0, "PBE0-D3(BJ)": 2.98, "r²SCAN-D4": 3.08, "B2GP-PLYP-D3(BJ)": 3.11, "CCSD(T)": 3.14}], "agreement": {"margin": 0.05, "all methods": {"on_each_member's_sign": {"agree": 3, "disagree": 0}, "on_each_pair's_order": {"agree": 2, "disagree": 0, "too_close_to_tell": 1}}, "PBE0-D3(BJ) against ωB97M-V": {"on_each_member's_sign": {"agree": 3, "disagree": 0}, "on_each_pair's_order": {"agree": 2, "disagree": 0, "too_close_to_tell": 1}, "mean_difference": -0.15, "mean_absolute_difference_as_percent_of_the_mean_size": 4.1, "mean_absolute_difference_in_changes_between_members_as_percent_of_their_mean_size": 19.8}, "r²SCAN-D4 against ωB97M-V": {"on_each_member's_sign": {"agree": 3, "disagree": 0}, "on_each_pair's_order": {"agree": 2, "disagree": 0, "too_close_to_tell": 1}, "mean_difference": -0.09, "mean_absolute_difference_as_percent_of_the_mean_size": 6.1, "mean_absolute_difference_in_changes_between_members_as_percent_of_their_mean_size": 27.2}, "B2GP-PLYP-D3(BJ) against ωB97M-V": {"on_each_member's_sign": {"agree": 3, "disagree": 0}, "on_each_pair's_order": {"agree": 3, "disagree": 0}, "mean_difference": 0.0367, "mean_absolute_difference_as_percent_of_the_mean_size": 3.2, "mean_absolute_difference_in_changes_between_members_as_percent_of_their_mean_size": 11.1}, "CCSD(T) against ωB97M-V": {"on_each_member's_sign": {"agree": 3, "disagree": 0}, "on_each_pair's_order": {"agree": 3, "disagree": 0}, "mean_difference": 0.03, "mean_absolute_difference_as_percent_of_the_mean_size": 3.4, "mean_absolute_difference_in_changes_between_members_as_percent_of_their_mean_size": 12.9}}}]}